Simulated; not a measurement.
{"property": "migration barrier, by several methods", "host": "ZrO2", "host_structure": "monoclinic", "defect": "interstitial Ca", "charge": 2, "unpaired_electrons": 0, "definition": "The highest point of the lowest path that was found on which the guest can travel without end in at least one direction, counted from the defect's lowest form (a form is a relaxed local minimum), at a fixed charge and spin. As for diffusion in equilibrium, the path needn't pass through that form, though a guest that starts there has to get out of it first. The guest may take a host atom's site while that atom stays beside it (within 3.3 Å for the lowest form, unless the path has a lower one, and about 4.7 Å on the way, or 0.3 Å more in the larger cell). It leaves out the energy to form the defect, and any trapping at others. That path is r²SCAN's, for travel within the (-1 0 2) plane. Only this charge was tried. It needn't be the stable one at a given Fermi level.", "in_every_method": "The structures are r²SCAN's, in fixed supercells on the host's r²SCAN lattice, and the other methods' values are at those. A method shares the doubts of those that it builds on. There is no zero-point, thermal or spin–orbit term, and the two functionals have no added dispersion term. The values are for supercells with no spin polarisation, and a state with opposite moments on two parts of the defect can be lower. A charged cell has a uniform background, and no correction, which would nearly cancel in a barrier.", "check_against_measurements": "The only measured barriers of interstitials in oxides were of H, Li and He in TiO₂, SnO₂ and In₂O₃. The methods agreed far better with each other than with those. The search can miss a lower form or path, which no later method would mend, and a measured barrier can include trapping or be along a harder direction.", "methods": [{"method": "r²SCAN", "program": "dft", "how": "Plane-wave PAW DFT, on the host's r²SCAN lattice, with the supercell fixed and all atoms free. Forms were relaxed from many starts and joined by climbing-image elastic bands, in r²SCAN at 420 eV, in 96 sites with one mean-value k-point. The search then went on from its low forms and hops in 240 sites with the Γ point. In all it took 121 relaxations and 77 bands in r²SCAN. r²SCAN's barrier is from single points on the deciding structures, at 520 eV with one mean-value k-point. Those runs were made earlier, and aren't among the times below.", "known_error": "It missed 5 measured barriers in oxides by 0.42 eV on average (at worst 1.16 too low).", "barrier_eV": 2.18}, {"method": "HSE06", "program": "dft", "how": "r²SCAN's value, plus the change from r²SCAN to HSE06 in self-consistent single points, in 96 sites at 520 eV with one mean-value k-point.", "known_error": "It missed 5 measured barriers in oxides by 0.44 eV on average (at worst 1.17 too low).", "barrier_eV": 2.09}, {"method": "RPA+ on r²SCAN's orbitals", "program": "dft", "how": "r²SCAN's value, plus the change from r²SCAN to exact exchange with random-phase correlation and a local short-range correction, evaluated once on r²SCAN's orbitals. That is for the whole cell of 96 sites at 500 eV, without the cores' correlation, at the one k-point (½, ½, 0).", "known_error": "It missed 5 measured barriers in oxides by 0.47 eV on average (at worst 1.16 too low). Another k-point moved its change by up to 0.24 eV in a test with a small gap, and by 0.03 or less in four others.", "barrier_eV": 2.25, "each_run_with_its_scf": ["30.6 minutes on 32 vCPUs, with 27 GiB", "29.1 minutes on 32 vCPUs, with 28 GiB"]}, {"method": "RPA+ on HSE06's orbitals", "program": "dft", "how": "HSE06's value, plus the change from HSE06 to exact exchange with random-phase correlation and a local short-range correction, evaluated once on HSE06's orbitals. That is for the whole cell of 96 sites at 500 eV, without the cores' correlation, at the one k-point (½, ½, 0).", "known_error": "It missed 5 measured barriers in oxides by 0.47 eV on average (at worst 1.16 too low). Other k-points moved its change by up to 0.05 eV in five hops in Si and Ge.", "barrier_eV": 2.26, "each_run_with_its_scf": ["39.1 minutes on 32 vCPUs, with 40 GiB", "34.2 minutes on 32 vCPUs, with 40 GiB"]}, {"method": "CCSD(T) embedded in RPA+", "program": "dft", "how": "The value in RPA+ on HSE06's orbitals, plus the change when coupled cluster with singles, doubles and perturbative triples replaces it for a region around the defect, in the same cell and at the same k-point. It keeps about 8 to 11 virtual natural orbitals for each occupied one, with an MP2 correction for more. The rest of the crystal stays in RPA+.", "known_error": "It missed 5 measured barriers in oxides by 0.46 eV on average (at worst 1.13 too low). A larger region or more virtual orbitals moved it by up to 0.03 eV in five simple closed-shell hops.", "why_null": "It wasn't run, since a region of whole shells, with all the nearest neighbours of the atoms that change, would have over about 48 occupied orbitals, the limit that was set for these machines' memory.", "barrier_eV": null}], "structures": {"about": "r²SCAN's places in the smaller cell, in Å, of the atoms near the change, at the minimum and then at the saddle, where like atoms are paired by nearness. The saddle needn't lie beside the minimum, so the arrows needn't show a single hop, and an atom's periodic image may be nearer to the guest than the place that is shown.", "unit_cell_ang": [[5.154, 0.0, 0.0], [0.0, 5.226, 0.0], [-0.872, 0.0, 5.259]], "supercell_ang": [[-1.744, 0.0, 10.518], [9.436, 0.0, 5.259], [-0.872, 10.451, 5.259]], "atoms": ["Ca 0.00 0.00 0.00 → -0.49 -1.34 -0.21", "Zr -0.69 -2.74 -0.79 → 0.26 -3.04 -2.27", "O 1.05 -3.72 -0.48 → 1.08 -3.53 -0.54", "O -1.33 -4.14 -2.19 → -1.32 -4.24 -2.29", "O 1.50 -4.55 -3.11 → 1.45 -4.47 -3.10", "O 0.69 -1.20 -1.57 → 0.84 -1.11 -1.76", "O 1.21 1.62 -0.57 → 1.05 1.38 -0.47", "O 0.07 -1.93 1.16 → 0.03 -1.96 1.72", "O 0.98 -1.96 -4.13 → 0.95 -2.08 -4.02", "O -2.19 -1.43 0.27 → -2.53 -1.29 0.42", "O -1.75 -4.16 0.43 → -1.84 -4.20 0.49", "O -1.80 1.10 0.57 → -1.70 1.06 0.50", "O -1.76 -1.58 -2.35 → -1.52 -1.68 -2.42", "O 0.60 0.66 2.09 → 0.60 0.68 2.20", "O -1.23 1.07 -2.00 → -1.28 1.04 -2.15", "Zr -1.33 -0.46 2.18 → -1.23 -0.30 2.20", "Zr 2.52 0.01 -1.35 → 2.43 0.08 -1.27", "Zr -0.67 2.77 -0.79 → -0.64 2.58 -0.79", "O -0.89 -4.16 -4.80 → -0.87 -4.16 -4.80", "Zr -2.97 0.02 -1.16 → -2.99 0.05 -1.16", "Zr -0.19 -0.45 -3.39 → -0.19 -0.28 -3.50", "Zr -0.21 -5.67 -3.39 → -0.29 -5.81 -3.49", "Zr 2.70 -3.04 -3.85 → 2.90 -3.02 -3.96", "Zr 2.26 -5.21 -1.21 → 2.31 -5.26 -1.18", "Zr -2.47 -3.03 -3.80 → -2.54 -3.02 -3.86", "Zr 1.87 2.22 1.42 → 1.84 2.15 1.42", "O 2.92 -1.44 0.18 → 2.88 -1.44 0.20", "Zr 1.80 -3.02 1.42 → 1.76 -3.00 1.51"]}, "run_times": ["r²SCAN single point, in the DFT code, 2 runs (97 atoms): 12 s each on 16 vCPUs (AMD EPYC).", "HSE06 single point, in the DFT code, 2 runs (97 atoms): 50 to 58 s each on 16 vCPUs (AMD EPYC).", "RPA+ single point on r²SCAN's orbitals, in the DFT code, 2 runs (97 atoms): 1,746 to 1,839 s each on 32 vCPUs (AMD EPYC).", "RPA+ single point on HSE06's orbitals, in the DFT code, 2 runs (97 atoms): 2,053 to 2,347 s each on 32 vCPUs (AMD EPYC)."]}